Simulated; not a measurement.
{"formula": "La2Sc3Sn4", "space_group": "P2_1/c", "property": "electric field gradients and quadrupole couplings", "method": {"name": "r²SCAN", "program": "dft", "known_error": "In our tests on 74 crystals, 83 quadrupole couplings of various elements lay typically 10% from the measured ones, and within 25% four times in five, though small ones can be far off."}, "notes": ["The gradients are for atoms at rest. Vzz is the tensor's principal value of largest size. A coupling is the size of eQVzz/h, for the isotope's tabulated quadrupole moment Q (Stone, IAEA, INDC(NDS)-0833, 2021). A site's number counts its element's sites in the structure's order.", "Spin–orbit coupling is left out, which can move the gradients at and beside Sn. In our tests it moved some heavy elements' by next to nothing, and Bi's in Bi₂Se₃ by over half."], "caution": "Some of these results are doubtful; see the notes after them.", "values": {"sites": {"La": {"Vzz_1e21_V_per_m2": 3.17, "asymmetry": 0.55, "isotope": "139La", "quadrupole_coupling_size_MHz": 15.8, "highest_NQR_line_MHz": 3.28}, "Sc1": {"Vzz_1e21_V_per_m2": -1.24, "asymmetry": 0.93, "Vzz_axis": "towards a neighbouring Sn", "isotope": "45Sc", "quadrupole_coupling_size_MHz": 6.61, "highest_NQR_line_MHz": 1.28}, "Sc2": {"Vzz_1e21_V_per_m2": 0.9, "asymmetry": 0.12, "Vzz_axis": "at 55° to its shortest bond (to Sn)", "isotope": "45Sc", "quadrupole_coupling_size_MHz": 4.8, "highest_NQR_line_MHz": 1.03}, "Sn1": {"Vzz_1e21_V_per_m2": 10.7, "asymmetry": 0.36}, "Sn2": {"Vzz_1e21_V_per_m2": 12.2, "asymmetry": 0.14}}}, "structure": {"cell": {"a": 8.095, "b": 8.102, "c": 7.933, "beta": 110.35}, "sites": [["La", "4e", 0.3083, 0.1748, 0.4399], ["Sc", "2a", 0, 0, 0], ["Sc", "4e", 0.2476, 0.6602, 0.2535], ["Sn", "4e", 0, 0.1366, 0.639], ["Sn", "4e", 0.4108, 0.5474, 0.6473]], "relaxed_in": "r²SCAN", "starting_structure": "a calculated one from the Alexandria database"}, "ground_state": {"method": "r²SCAN", "program": "dft", "energy_above_hull_meV_per_atom": 0, "magnetic_order": "none"}, "notes_on_the_results": {"notes": ["At La, Sn1 and Sn2, a coarser mesh of k-points may change the gradient by up to a quarter, or by 0.04 × 10²¹ V/m² where it is small.", "Where the asymmetry is near 1, Vzz's sign and axis say little."]}, "run_times": {"this_property": ["r²SCAN single point with electric field gradients, 2 runs (18 atoms): 30 s (180 k-points) and 45 s (392 k-points) on 16 vCPUs (AMD EPYC)."]}}